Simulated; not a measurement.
{"formula": "BiMgO3", "space_group": "R3", "property": "surface energy and band edges", "of": {"face": "(1 0 -1 1)", "terminations": ["half a plane of O, with Bi at 0.70 Å beneath it as cut", "half a plane of O, with Mg at 0.25 Å beneath it as cut"]}, "method": {"name": "r²SCAN on a slab, with HSE06 for the band edges that are marked so", "program": "dft", "known_error": "We haven't tested such a face's values against measurement."}, "notes": ["The surface stress is rough: in our test on one face of a metal, it went from 0.8 to 1.9 N/m with the mesh and the thickness.", "The cut leaves half of one plane on each side, and a face that ends in a whole plane can have very different values.", "The cut breaks 10.8 Bi–O (2.10 to 2.30 Å) and 10.8 Mg–O (2.04 to 2.17 Å) bonds per nm², for the two new faces together.", "The slab's two sides differ, so its energy and stress are their means, and any pair of numbers is in the order of the terminations.", "The slab is bare and stoichiometric. A learned potential (PET-OMat) chose its cut and starting positions, from which r²SCAN relaxed it, with its middle held. A reconstruction may have been missed.", "The remaining notes are on the crystal's structure and ground state.", "The gap in r²SCAN is typically 20 to 30% too narrow, by our tests."], "caution": "Some of these results are doubtful; see the notes after them.", "values": {"mean_surface_energy_J_per_m2": 0.94, "ionisation_energy_eV": null, "electron_affinity_eV": null, "mean_tensile_surface_stress_averaged_over_directions_N_per_m": 0.2, "outer_atoms_move_out_from_slab_middle_A": [{"O": -0.46}, {"O": -0.35}]}, "structure": {"cell": {"a": 5.542, "c": 14.216}, "sites": [["Bi", "3a", 0, 0, 0], ["Bi", "3a", 0, 0, 0.2738], ["Mg", "3a", 0, 0, 0.4829], ["Mg", "3a", 0, 0, 0.7745], ["O", "9b", 0.017, 0.313, 0.8731], ["O", "9b", 0.0289, 0.6151, 0.0435]], "relaxed_in": "r²SCAN", "starting_structure": "a calculated one from the Alexandria database", "slab": {"atoms": 100, "thickness_A": 22.7, "surface_cell": {"a": 5.72, "b": 9.7, "gamma": 92.0}}}, "ground_state": {"method": "r²SCAN", "program": "dft", "energy_above_hull_meV_per_atom": 76, "magnetic_order": "none"}, "notes_on_the_results": {"notes": ["Once relaxed, the slab seems to have an electric field inside, which tilts its levels from one face to the other. So its levels are unreliable, and aren't given as values.", "Relaxing forms new Bi–O bonds of 2.13 Å in place of severed ones.", "It moves O atoms by up to 1.3 Å, so the values are of a face that has rearranged, and may no longer end as it was cut.", "The surface energy isn't converged with thickness: a thinner slab gives 1.02 J/m².", "The slab has no gap, because its faces have states of their own or charge passes between them. Moments or a larger reconstruction could open a gap and lower the energy.", "The values leave out spin–orbit coupling, which takes the crystal's gap from 1.25 to 1.25 eV, and can move both band edges."]}, "run_times": {"this_property": ["The learned potential PET-OMat, first guess at the structure, which DFT may not use (10 atoms): 11 s on 4 vCPUs (Intel Xeon).", "The learned potential PET-OMat, screening and relaxations of candidate slabs, 3 runs (at most 128 atoms): from 87 s (1 face) to 8.6 min (14 faces) on 16 vCPUs, summing to 12 min.", "r²SCAN single point, 19 runs: from 12 s (20 atoms, 72 k-points) to 5.9 min (100 atoms, 60 k-points, cell with vacuum) on 16 vCPUs (AMD EPYC), summing to 28 min.", "r²SCAN single point, 7 runs: from 13 s (10 atoms, 96 k-points) to 89 s (30 atoms, 100 k-points, cell with vacuum) on 4 vCPUs, summing to 4.1 min.", "r²SCAN relaxation in a fixed cell (30 atoms, 9 k-points, cell with vacuum, 6 steps): 16 s on 4 vCPUs (AMD EPYC 9R45).", "r²SCAN relaxation in a fixed cell, 8 runs (cell with vacuum): from 19 s (30 atoms, 49 k-points, 5 steps) to 4.8 min (100 atoms, 28 k-points, 8 steps) on 16 vCPUs (AMD EPYC), summing to 12 min.", "HSE06 single point with band energies (10 atoms, 5×5×5 k-mesh, bands at 2 k-points): 33 s on 16 vCPUs (AMD EPYC).", "r²SCAN single point with band energies, 2 runs (10 atoms, bands at 1 k-point): 7 s (4×4×4 k-mesh) and 8 s (5×5×5 k-mesh) on 4 vCPUs (AMD EPYC).", "r²SCAN single point with band energies (50 atoms, 100 k-points, bands at 38 k-points, cell with vacuum): 2.5 min on 16 vCPUs (AMD EPYC).", "HSE06 single point, 3 runs (cell with vacuum): from 60 s (30 atoms, 16 k-points) to 4.0 min (60 atoms, 12 k-points) on 16 vCPUs (AMD EPYC), summing to 6.4 min.", "Together these used 17 vCPU-hours.", "These runs were for 4 cuts of its faces together."]}}